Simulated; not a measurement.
{"formula": "Li2CaHgCl6", "space_group": "R3", "property": "refractive index and optical absorption", "method": {"name": "r²SCAN by independent particles, moved to HSE06's gap, without excitons, local fields, phonons or spin–orbit coupling", "program": "dft", "known_error": "In our tests on 54 crystals with direct gaps over 1.2 eV, it missed the refractive index measured below the gap by 3% on average, while Abbe numbers were about a quarter too high, and absorption near the edge was often only half the measured."}, "notes": ["If p, d or f levels of Hg form a band edge, spin–orbit coupling mixes them, which can brighten a weak or forbidden transition, though not one that parity forbids, and can shrink the spread between polarisations.", "The onsets rest on HSE06's gap, which is too narrow in such halides, and leave out excitons, which lower a real edge and so take back part of that error. In our tests on five, that gap lay from 1.5 eV under the measured edge of absorption to 0.3 above it.", "Coordinates of k are in the reciprocal axes of the conventional cell.", "The remaining notes are on the crystal's structure and ground state.", "The gap of a halide in r²SCAN is typically 25 to 35% too narrow, by our tests."], "values": {"refractive_index_at_long_wavelengths": 1.81, "electronic_permittivity": 3.26, "refractive_index_at_589_nm": 1.84, "refractive_index_at_589_nm_by_polarisation": {"across c": 1.85, "along c": 1.83}, "birefringence_at_long_wavelengths": 0.025, "birefringence_at_589_nm": 0.028, "abbe_number": 28, "onset_of_direct_absorption_at_1_per_μm_eV": 4.33, "onset_above_band_gap_eV": 0.17, "onset_of_direct_absorption_at_10_per_μm_eV": 4.63, "direct_absorption_at_589_nm_per_μm": 0, "efficiency_of_an_ideal_solar_cell_0.5_μm_thick_by_direct_absorption_percent": 0.0}, "structure": {"cell": {"a": 6.623, "c": 17.97}, "sites": [["Li", "3a", 0, 0, 0], ["Li", "3a", 0, 0, 0.4904], ["Ca", "3a", 0, 0, 0.6937], ["Hg", "3a", 0, 0, 0.199], ["Cl", "9b", 0.0091, 0.365, 0.2577], ["Cl", "9b", 0.0133, 0.6399, 0.7589]], "relaxed_in": "r²SCAN", "starting_structure": "a calculated one from the Alexandria database"}, "ground_state": {"method": "r²SCAN", "program": "dft", "energy_above_hull_meV_per_atom": 33, "magnetic_order": "none"}, "notes_on_the_results": {"notes": ["Every transition is moved up by 0.85 eV, which makes the least direct gap 4.24 eV, as in HSE06. The band gap in HSE06 is 4.16 eV, and without phonons nothing is absorbed between the two.", "The transition across r²SCAN's least direct gap, at a point near k = (0, 0, 0.2), is weak: its Kane energy 2|p|²/m is 0.12 eV, as a mean over polarisations (0.18 across c and 0.00 along c). The first transition at that point whose mean Kane energy is 1 eV or more lies 0.36 eV higher.", "Some polarisation reaches 1 per μm at 4.30 eV, and at 4.42 eV all of them do, a spread of 0.12 eV. By axis, it is first reached at 4.30 eV across c and 4.42 eV along c.", "Up to 11 eV, the mean ε₂, smoothed by 0.1 eV, has 5 peaks, of which the lowest in energy and the most prominent are 2.0 at 5.4 eV, 2.6 at 7.8 eV, 4.4 at 8.8 eV and 4.6 at 9.5 eV."]}, "run_times": {"this_property": ["HSE06 single point with band energies (10 atoms, 3×3×3 k-mesh, bands at 6 k-points): 23 s on 16 vCPUs (Intel Xeon).", "r²SCAN single point with independent-particle optics (10 atoms, 98 k-points, 87 bands, k·p interpolation between the k-points): 66 s on 4 vCPUs (Intel Xeon).", "r²SCAN single point with independent-particle optics (10 atoms, 98 k-points, 1 k-point for the optics, 25 empty bands): 26 s on 4 vCPUs (Intel Xeon).", "Together these used 12 vCPU-minutes."]}}